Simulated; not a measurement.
{"formula": "La4RhAu", "space_group": "P4/mcc", "property": "Bader charges", "method": {"name": "r²SCAN, with Bader's analysis of the density", "program": "our DFT code", "known_error": "In our tests on over 100 crystals, our DFT code's and VASP's mean charges of an element differed by 0.01 e in the median, and by about 0.3 e at most, in perchlorates, where our DFT code's match a calculation with all the electrons."}, "notes": ["A Bader charge is not an oxidation state: in a salt it's usually smaller, and in an alloy it also counts how the atoms share the space.", "Our own script averages the atoms' charges, and gives any maximum of the density on a bond between two like atoms of a non-metal or metalloid to those atoms.", "Electrons between the atoms, as in an electride, count as an atom's unless the density has a maximum there.", "The values leave out spin–orbit coupling."], "values": {"mean_charges_e": {"La": 0.83, "Rh": -1.72, "Au": -1.59}, "mean_basin_volumes_Å3": {"La": 29.4, "Rh": 28.1, "Au": 32.0}}, "structure": {"cell": {"a": 7.287, "c": 6.699}, "sites": [["La", "8m", 0.1732, 0.3079, 0], ["Rh", "2a", 0, 0, 0.25], ["Au", "2c", 0.5, 0.5, 0.25]], "relaxed_in": "r²SCAN", "starting_structure": "a calculated one from the Alexandria database"}, "ground_state": {"method": "r²SCAN", "program": "our DFT code", "energy_above_hull_meV_per_atom": 95, "magnetic_order": "none"}, "run_times": {"this_property": ["Our DFT code, r²SCAN single point with Bader charges (12 atoms, 250 k-points): 52 s on 4 vCPUs (Intel Xeon)."]}}